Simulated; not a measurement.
{"material": "amorphous SiO₂/largely crystalline HfO₂ with an oxide layer of 75% Mg and 25% La", "family": "dipole layers between amorphous silica and largely crystalline hafnia", "design": {"dopant": "La", "codopant": "Mg", "share": 75}, "added_cations_1e14_per_cm2": {"La": 1.81, "Mg": 5.44}, "method": "Learned potentials made this structure. NEP89 quenched the two films, and PET-MAD relaxed them, and then, with every mass set to 25 u, melted the middle of the stack at 5000 K, held it at 3200 K for 4.5 ps, cooled it to 1400 K in 9 ps and then to 100 K, and relaxed it. r²SCAN at 500 eV (PAW, Γ point, dipole correction) then relaxed it for up to 12 steps, towards 0.12 eV/Å. Atoms tagged 0 stayed where the potentials put them, and those tagged 2 moved as one body. The undoped stacks' and crystalline oxides' values were calculated beforehand in the DFT code, with the same PAW files. A threshold shift is the vacuum step of a blank, which is the same stack with a layer of HfO₂, less this stack's.", "check_against_measurements": "This method missed its check: for six elements, differences between mean shifts were 0.32 V off, where 0.25 was allowed and predicting no change gives 0.44. That supports a large change's direction, and not its size. The other quantities are unchecked.", "limits": "There is no silicon channel, gate metal or fixed charge, and the layer was put at the interface by hand. The potentials have no explicit long-range electrostatics. PET-MAD's energies favour large dipoles more than r²SCAN's do, so it probably exaggerates differences between layers. The slab's free faces can set its gap. The melt's height is fixed by an assumed volume for each oxide, which the added thickness mostly repeats.", "note": "This is one small glass. Its step scatters from glass to glass by 0.6 to 1.2 V, depending on the layer, so only the mean of many is a prediction. A state's shares are as the DFT code divides it among the atoms, and another division would give other shares.", "zero_of_the_shifts": "The blank only adds HfO₂ to HfO₂, which should shift nothing, yet its vacuum step lies 0.26 ± 0.05 V from that of the stack with no layer, for an unknown cause. So the zero of these shifts is unsure by about that much, and those from the blank were mostly more negative than the measured ones.", "threshold_shift_of_all_cells_V": {"mean": -0.414, "standard_error": 0.083, "cells": 127, "mean_from_the_stack_with_no_layer": -0.152}, "r2SCAN": {"vacuum_step_hafnia_less_silica_eV": -0.373, "slab_gap_eV": 4.046, "highest_filled_state_shares": {"O": 0.94, "Si": 0.02, "Hf": 0.0, "La": 0.01, "Mg": 0.02}, "lowest_empty_state_shares": {"O": 0.4, "Si": 0.0, "Hf": 0.59, "La": 0.0, "Mg": 0.0}, "threshold_shift_V": -1.177, "largest_force_left_eV_per_angstrom": 0.066, "dopants": {"La": {"effective_coordination_number": 5.59, "oxygen_bond_angstrom": 2.419, "share_of_its_oxygens_on_Si": 0.25, "share_of_its_oxygens_on_Hf": 0.67}, "Mg": {"effective_coordination_number": 3.99, "oxygen_bond_angstrom": 2.016, "share_of_its_oxygens_on_Si": 0.61, "share_of_its_oxygens_on_Hf": 0.39}}, "Si_O_Si_bridges": 41, "oxygens_on_one_Si": 14, "O_O_bonds": 0}, "structure_from_the_learned_potentials": {"cell_angstrom": [10.5, 10.5, 28.0], "elements": "O O Si O O O O O O O Si O O O Si Si O O Si Si O O Si Si O O Si O Si Si O Si Si Si Si Si O Si Si O Si O Si O O O O O Si O O O O O O Si O O O O O O O Si O O Si O O O O O Hf O O Hf O O O O O Hf Hf Hf O Hf O O O O Hf O O O Hf O O Hf Hf O O O O O O O Hf O O O Hf Hf Hf O O O O O O O O Hf O O O Hf Hf Hf O Hf O Hf O O Hf O O O O Hf Hf Hf O O O O O O La Mg O O Mg Mg Mg La Mg Mg O O O", "tags": "01011101001011010000100101111100011100000000010100001111011111011111100021121221221111222221221111221121121221112112212122112112122221121122122111111111111111111", "positions_angstrom": [[8.918, 8.432, 8.214], [5.608, 5.752, 12.228], [9.775, 1.052, 6.98], [8.158, 9.935, 10.06], [9.762, 8.061, 10.888], [5.782, 0.015, 10.838], [4.837, 8.443, 7.812], [4.794, 7.146, 14.131], [6.283, 1.078, 8.428], [0.777, 1.049, 6.393], [0.874, 8.626, 14.134], [5.702, 6.305, 5.384], [0.729, 2.124, 13.714], [5.141, 6.539, 9.802], [7.134, 6.383, 6.256], [3.366, 9.546, 15.612], [3.78, 4.45, 5.129], [2.109, 9.531, 5.268], [1.842, 8.138, 6.11], [5.511, 2.351, 7.782], [1.303, 7.963, 12.679], [2.535, 3.349, 7.083], [4.111, 5.93, 5.78], [8.051, 3.518, 10.202], [6.579, 3.515, 7.56], [10.069, 9.478, 13.855], [0.643, 0.867, 9.712], [3.186, 6.118, 11.896], [4.457, 6.872, 12.593], [9.52, 9.074, 9.598], [4.159, 5.885, 7.403], [8.142, 3.76, 7.282], [2.794, 3.078, 8.652], [1.734, 3.386, 13.968], [2.228, 4.959, 11.258], [0.224, 7.083, 11.843], [8.94, 2.442, 6.681], [2.239, 0.499, 5.966], [9.228, 8.556, 6.624], [8.087, 7.658, 5.854], [5.133, 6.892, 8.247], [8.111, 5.044, 6.257], [3.501, 2.99, 5.818], [4.367, 2.756, 8.851], [4.866, 2.257, 6.308], [0.359, 1.17, 11.256], [2.849, 6.98, 5.461], [7.609, 6.67, 11.137], [3.508, 9.333, 8.142], [3.264, 0.193, 7.248], [6.653, 6.576, 7.798], [2.259, 8.384, 7.679], [0.548, 9.696, 9.586], [0.841, 5.843, 11.043], [2.129, 3.801, 12.372], [4.286, 9.784, 11.146], [0.204, 7.961, 6.166], [2.513, 4.289, 9.764], [7.628, 1.942, 10.385], [9.588, 6.623, 12.945], [4.601, 8.329, 11.8], [3.534, 0.264, 12.151], [8.663, 4.085, 8.792], [6.963, 0.571, 9.847], [3.53, 9.662, 9.709], [9.015, 3.727, 11.459], [6.275, 5.875, 10.763], [1.868, 1.792, 9.14], [0.914, 4.652, 14.581], [9.102, 10.183, 6.371], [2.8, 1.732, 5.036], [9.939, 0.973, 8.6], [10.186, 8.159, 22.538], [5.051, 8.762, 18.311], [6.813, 1.542, 17.998], [6.686, 2.911, 22.54], [7.13, 9.676, 16.383], [1.439, 4.204, 22.912], [3.186, 1.436, 21.151], [5.935, 6.774, 16.789], [10.184, 9.41, 20.954], [3.186, 2.91, 22.538], [10.326, 1.224, 18.282], [9.666, 8.489, 19.09], [9.12, 2.726, 18.711], [7.808, 6.2, 17.487], [8.436, 1.765, 22.964], [3.186, 6.687, 21.152], [6.687, 6.686, 21.152], [8.434, 9.454, 22.912], [8.436, 5.574, 21.439], [7.825, 8.058, 18.506], [10.187, 6.688, 21.148], [1.435, 1.763, 22.962], [2.852, 4.171, 18.739], [5.814, 2.078, 15.287], [7.214, 9.017, 13.657], [10.127, 4.462, 18.741], [3.186, 8.16, 22.539], [4.936, 1.764, 22.964], [1.517, 0.372, 19.315], [8.426, 5.43, 19.363], [10.185, 1.437, 21.152], [1.356, 5.374, 19.432], [3.195, 8.091, 16.288], [4.937, 7.014, 22.964], [6.301, 8.13, 15.181], [6.685, 9.409, 20.956], [10.185, 4.161, 20.958], [9.634, 0.999, 16.494], [6.733, 10.001, 18.345], [9.758, 5.667, 14.962], [6.687, 8.159, 22.539], [0.342, 9.139, 17.691], [2.602, 8.001, 18.735], [4.932, 4.204, 22.913], [8.432, 4.206, 22.914], [0.674, 7.452, 15.267], [6.686, 1.437, 21.152], [1.206, 3.019, 18.274], [8.438, 7.013, 22.964], [4.936, 0.323, 21.439], [8.736, 10.436, 19.181], [10.16, 6.726, 18.049], [3.186, 4.16, 20.954], [4.331, 6.92, 17.951], [6.201, 3.169, 18.857], [1.435, 0.324, 21.437], [4.721, 5.427, 19.263], [4.936, 5.574, 21.44], [4.935, 9.454, 22.912], [8.434, 0.325, 21.439], [6.686, 4.159, 20.956], [2.769, 5.669, 17.333], [3.282, 9.936, 18.789], [1.434, 9.454, 22.91], [3.274, 0.204, 16.789], [9.363, 4.778, 16.777], [3.186, 9.408, 20.955], [10.186, 2.91, 22.54], [1.397, 7.376, 17.229], [1.435, 5.574, 21.44], [1.435, 7.014, 22.964], [4.34, 2.946, 18.089], [6.833, 4.337, 17.488], [8.176, 6.967, 15.598], [4.813, 9.683, 14.928], [8.191, 1.328, 13.872], [5.963, 0.781, 13.562], [8.798, 10.277, 15.073], [8.497, 4.396, 14.182], [2.99, 2.884, 14.81], [4.088, 2.148, 16.202], [1.716, 0.724, 12.761], [9.588, 2.146, 12.633], [7.972, 2.709, 15.93], [8.247, 5.201, 12.457], [8.252, 8.185, 12.29], [2.116, 9.671, 14.512], [4.942, 0.417, 19.379], [6.66, 4.352, 10.372]]}, "structure_after_r2SCAN": {"cell_angstrom": [10.5, 10.5, 28.0], "elements": "O O Si O O O O O O O Si O O O Si Si O O Si Si O O Si Si O O Si O Si Si O Si Si Si Si Si O Si Si O Si O Si O O O O O Si O O O O O O Si O O O O O O O Si O O Si O O O O O Hf O O Hf O O O O O Hf Hf Hf O Hf O O O O Hf O O O Hf O O Hf Hf O O O O O O O Hf O O O Hf Hf Hf O O O O O O O O Hf O O O Hf Hf Hf O Hf O Hf O O Hf O O O O Hf Hf Hf O O O O O O La Mg O O Mg Mg Mg La Mg Mg O O O", "tags": "01011101001011010000100101111100011100000000010100001111011111011111100021121221221111222221221111221121121221112112212122112112122221121122122111111111111111111", "positions_angstrom": [[8.918, 8.432, 8.214], [5.379, 5.847, 12.243], [9.775, 1.052, 6.98], [8.144, 10.04, 10.005], [9.639, 8.144, 10.833], [5.731, 0.061, 10.805], [4.837, 8.443, 7.812], [4.47, 7.354, 14.072], [6.283, 1.078, 8.428], [0.777, 1.049, 6.393], [0.577, 8.85, 13.97], [5.702, 6.305, 5.384], [0.517, 2.281, 13.646], [5.089, 6.552, 9.793], [7.134, 6.383, 6.256], [2.995, 9.9, 15.435], [3.78, 4.45, 5.129], [2.109, 9.531, 5.268], [1.842, 8.138, 6.11], [5.511, 2.351, 7.782], [1.159, 8.167, 12.58], [2.535, 3.349, 7.083], [4.111, 5.93, 5.78], [8.034, 3.578, 10.211], [6.579, 3.515, 7.56], [9.666, 9.537, 13.643], [0.654, 0.864, 9.7], [2.994, 6.227, 11.818], [4.24, 6.99, 12.544], [9.482, 9.151, 9.565], [4.159, 5.885, 7.403], [8.142, 3.76, 7.282], [2.794, 3.078, 8.652], [1.46, 3.586, 13.874], [2.081, 5.057, 11.149], [0.154, 7.212, 11.732], [8.94, 2.442, 6.681], [2.239, 0.499, 5.966], [9.228, 8.556, 6.624], [8.087, 7.658, 5.854], [5.133, 6.892, 8.247], [8.111, 5.044, 6.257], [3.501, 2.99, 5.818], [4.367, 2.756, 8.851], [4.866, 2.257, 6.308], [0.321, 1.181, 11.226], [2.849, 6.98, 5.461], [7.455, 6.866, 11.247], [3.508, 9.333, 8.142], [3.264, 0.193, 7.248], [6.653, 6.576, 7.798], [2.259, 8.384, 7.679], [0.546, 9.701, 9.561], [0.732, 5.987, 10.873], [1.881, 3.923, 12.264], [4.217, 9.881, 11.106], [0.204, 7.961, 6.166], [2.463, 4.326, 9.704], [7.536, 2.026, 10.401], [9.548, 6.738, 12.838], [4.439, 8.408, 11.709], [3.474, 0.433, 12.046], [8.663, 4.085, 8.792], [6.928, 0.625, 9.859], [3.473, 9.741, 9.673], [9.066, 3.771, 11.407], [6.178, 6.0, 10.862], [1.878, 1.791, 9.139], [0.636, 4.855, 14.461], [9.102, 10.183, 6.371], [2.8, 1.732, 5.036], [9.939, 0.973, 8.6], [9.759, 8.62, 22.306], [4.651, 9.181, 18.063], [6.386, 1.958, 17.813], [6.259, 3.373, 22.308], [6.778, 10.054, 16.174], [1.012, 4.666, 22.68], [2.759, 1.897, 20.919], [5.611, 7.183, 16.62], [9.758, 9.872, 20.722], [2.759, 3.371, 22.306], [9.947, 1.618, 18.101], [9.238, 8.902, 18.897], [8.708, 3.112, 18.489], [7.468, 6.608, 17.272], [8.009, 2.227, 22.733], [2.759, 7.148, 20.921], [6.26, 7.147, 20.92], [8.008, 9.916, 22.68], [8.009, 6.035, 21.208], [7.411, 8.471, 18.302], [9.76, 7.15, 20.917], [1.008, 2.225, 22.731], [2.466, 4.58, 18.536], [5.535, 2.401, 15.108], [6.88, 9.295, 13.464], [9.724, 4.845, 18.569], [2.759, 8.622, 22.308], [4.509, 2.225, 22.732], [1.122, 0.799, 19.101], [7.996, 5.813, 19.152], [9.759, 1.899, 20.92], [0.956, 5.871, 19.162], [2.768, 8.467, 16.128], [4.51, 7.475, 22.732], [5.969, 8.471, 14.986], [6.258, 9.871, 20.724], [9.758, 4.622, 20.726], [9.319, 1.337, 16.313], [6.322, 10.413, 18.124], [9.504, 5.933, 14.845], [6.26, 8.62, 22.307], [-0.018, 9.502, 17.544], [2.252, 8.364, 18.565], [4.505, 4.666, 22.681], [8.006, 4.667, 22.682], [0.383, 7.727, 15.145], [6.259, 1.898, 20.92], [0.813, 3.437, 18.132], [8.012, 7.475, 22.733], [4.509, 0.785, 21.207], [8.325, 10.854, 18.953], [9.683, 7.134, 17.845], [2.759, 4.622, 20.722], [3.972, 7.323, 17.704], [5.853, 3.633, 18.65], [1.008, 0.786, 21.205], [4.335, 5.865, 19.051], [4.509, 6.036, 21.208], [4.508, 9.916, 22.681], [8.008, 0.786, 21.207], [6.259, 4.62, 20.724], [2.426, 6.042, 17.106], [2.872, 10.318, 18.574], [1.007, 9.916, 22.678], [2.905, 0.581, 16.576], [9.046, 5.112, 16.624], [2.759, 9.87, 20.723], [9.759, 3.371, 22.308], [1.015, 7.676, 17.152], [1.008, 6.036, 21.208], [1.008, 7.475, 22.732], [3.976, 3.396, 17.904], [6.478, 4.738, 17.24], [7.874, 7.298, 15.367], [4.439, 9.982, 14.74], [7.958, 1.556, 13.721], [5.717, 1.103, 13.41], [8.52, 10.55, 14.949], [8.227, 4.696, 14.061], [2.748, 3.108, 14.666], [3.845, 2.472, 16.081], [1.698, 0.997, 12.72], [9.45, 2.144, 12.532], [7.65, 3.052, 15.766], [8.294, 5.313, 12.278], [8.225, 8.411, 12.408], [1.729, 10.01, 14.322], [4.5, 0.829, 19.153], [6.716, 4.496, 10.503]]}, "run_times": ["melt and quench of 2 cells with the learned potential PET-MAD, 64 runs (161 atoms): 1,964 to 5,217 s each on 4 vCPUs (AMD EPYC, Intel Xeon).", "r²SCAN relaxation, 127 runs (161 atoms): 102 to 968 s each on 16 vCPUs (AMD EPYC, Intel Xeon).", "HSE06 single point, 4 runs (161 atoms): 380 to 702 s each on 16 vCPUs (AMD EPYC, Intel Xeon)."]}